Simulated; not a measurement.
{"formula": "InTe", "space_group": "I4/mcm", "property": "electron–phonon coupling and superconductivity", "method": {"name": "An attempt at harmonic phonons and their coupling to the electrons by linear response in r²SCAN, without spin–orbit coupling", "program": "dft", "known_error": "In our tests on 39 superconductors it gave 0.3 to 5.5 times the measured transition temperature, and typically 1.3 times, on 20 its λ was typically 1.5 times the value inferred from experiment, and a few metals that hardly superconduct, or don't, got transitions of up to 12 K."}, "notes": ["The run wasn't on the structure given, but on the one to which it relaxes again in r²SCAN without dispersion forces.", "The remaining notes are on the crystal's structure and ground state.", "A real form can lie above another if it is made at high pressure or temperature. DFT can also misrank two forms, as r²SCAN puts rutile above anatase, and hcp Co above bcc."], "caution": "The crystal's structure or ground state is in some doubt; see the notes after the results.", "structure": {"cell": {"a": 8.464, "c": 7.159}, "sites": [["In", "4a", 0, 0, 0.25], ["In", "4b", 0, 0.5, 0.25], ["Te", "8h", 0.1827, 0.6827, 0]], "relaxed_in": "r²SCAN+rVV10", "starting_structure": "a calculated one from the Materials Project"}, "values": {"electron_phonon_coupling_lambda": null, "superconducting_temperature_K": null}, "ground_state": {"method": "r²SCAN+rVV10", "program": "dft", "energy_above_hull_meV_per_atom": 67, "magnetic_order": "none"}, "notes_on_the_results": {"notes": ["No value is given. On its mesh of k-points, and without spin–orbit coupling, r²SCAN gives it a gap of about 0.3 eV, so the linear response wasn't started. The crystal may be a semiconductor, or a semimetal whose small pockets that mesh misses.", "The remaining notes are on the crystal's structure and ground state.", "The crystal lies 67 meV per atom above another structure of this formula, one built by analogy with a form of InSe, in space group R3m.", "The ground state's bands, in r²SCAN+rVV10, touch or overlap only slightly, and that functional can close a real gap."]}, "run_times": {"this_property": ["r²SCAN single point (8 atoms, 32 k-points): 7 s on 4 vCPUs (AMD EPYC).", "r²SCAN relaxation, 2 runs (8 atoms): 11 s (144 k-points, 2 steps) and 14 s (72 k-points, 5 steps) on 4 vCPUs (AMD EPYC).", "Together these used 2.1 vCPU-minutes."]}}